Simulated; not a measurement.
{"material": "amorphous Fe₇₅B₂₀W₅", "nominal_atomic_percent": {"B": 20.0, "Fe": 75.0, "W": 5.0}, "how_its_cells_were_made": "The learned potential PET-OMat-S 1.0 cooled 4 melts of about 100 atoms (starting temperature 2500 to 2600 K) at 68 to 72 K/ps, with its pressure corrected to DFT's, to 45% of their starting temperature, and then to 300 K in a few ps. VASP, in r²SCAN at one k-point, with collinear spin from a ferromagnetic start, then relaxed each glass's atoms and volume at 0 K. So fast a quench leaves more disorder than a real glass has, and the composition may really crystallise or unmix.", "cell": "Number 4 of 4. One cell's values scatter about the glass's.", "atoms_in_the_cell": {"B": 20, "Fe": 75, "W": 5}, "structure": {"method": "A learned potential's quench, relaxed in r²SCAN by VASP.", "cubic_cell_side_angstrom": 10.253, "positions_angstrom": {"B": [[7.23, 9.5, 9.22], [3.53, 1.65, 3.32], [6.87, 5.52, 7.16], [10.02, 8.26, 10.02], [5.43, 5.5, 1.08], [8.02, 2.89, 6.05], [2.63, 1.5, 8.66], [4.18, 8.41, 5.04], [8.27, 10.03, 2.32], [0.62, 7.32, 2.64], [7.88, 9.96, 6.31], [0.83, 0.84, 0.4], [3.25, 8.42, 9.16], [5.02, 2.84, 5.97], [6.34, 2.81, 2.31], [4.17, 4.58, 0.3], [0.06, 4.34, 2.88], [2.01, 9.6, 2.92], [8.84, 4.5, 0.34], [1.99, 6.85, 1.48]], "Fe": [[7.6, 2.61, 3.99], [4.46, 2.85, 9.38], [4.37, 9.57, 3.15], [9.09, 6.08, 6.48], [9.28, 3.88, 7.4], [0.37, 4.41, 9.36], [2.82, 7.71, 3.26], [4.35, 0.47, 5.27], [9.89, 2.49, 3.56], [10.19, 2.2, 5.98], [2.49, 0.91, 1.66], [3.76, 5.67, 2.35], [6.43, 1.17, 9.51], [6.13, 10.03, 7.54], [2.95, 6.64, 5.54], [1.5, 5.63, 3.19], [5.37, 8.33, 9.3], [9.82, 6.78, 8.55], [8.75, 8.26, 5.47], [6.61, 9.61, 0.99], [1.62, 7.02, 9.64], [8.43, 2.77, 9.62], [7.95, 7.72, 9.93], [3.0, 2.59, 5.42], [7.47, 6.04, 1.21], [0.03, 2.8, 1.03], [8.64, 0.37, 4.39], [7.8, 1.65, 1.49], [2.27, 2.63, 0.05], [1.89, 3.14, 7.56], [0.11, 8.92, 3.75], [6.58, 1.38, 5.79], [5.49, 5.51, 8.99], [10.06, 6.11, 0.98], [0.02, 0.55, 2.27], [3.43, 6.77, 7.97], [1.32, 5.58, 7.29], [4.24, 3.37, 1.93], [7.23, 8.31, 3.24], [3.82, 6.65, 0.16], [0.05, 10.04, 6.12], [1.08, 8.79, 1.23], [5.2, 6.75, 6.44], [5.17, 2.53, 3.95], [7.97, 5.36, 8.98], [3.43, 8.89, 0.99], [1.96, 3.17, 2.8], [7.16, 7.67, 7.54], [6.46, 0.52, 3.3], [8.29, 1.37, 7.53], [6.22, 9.0, 5.32], [1.29, 8.12, 7.18], [5.52, 7.54, 1.66], [3.88, 8.98, 7.09], [0.64, 6.96, 4.98], [6.28, 4.88, 3.05], [8.87, 4.42, 4.79], [2.87, 4.74, 9.0], [4.41, 1.56, 7.43], [9.05, 8.25, 1.73], [7.21, 6.49, 5.08], [3.98, 4.47, 6.91], [2.18, 0.61, 6.9], [5.14, 6.95, 3.97], [4.01, 0.16, 9.38], [2.01, 4.84, 0.95], [5.01, 1.22, 1.36], [9.1, 0.03, 0.17], [3.99, 4.62, 4.49], [6.4, 4.31, 5.47], [6.41, 3.73, 0.41], [8.37, 3.97, 2.19], [2.23, 9.07, 5.13], [9.05, 6.35, 3.36], [1.53, 9.66, 9.17]], "W": [[0.25, 1.6, 8.66], [6.5, 3.3, 7.81], [9.15, 9.21, 8.08], [1.56, 1.03, 4.26], [1.21, 4.23, 5.18]]}}, "density": {"method": "The volume that VASP's r²SCAN gave after the learned potential's quench.", "known_error": "Against 31 measured amorphous metals it was 3% high on average, and its root-mean-square error in a change was 9%.", "g_per_cm3": 8.2}}